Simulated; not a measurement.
{"formula": "ZnSb2", "space_group": "P2_1/c", "property": "relaxed structure and formation energy", "method": {"name": "r²SCAN+rVV10", "program": "dft", "known_error": "On compounds with a large volume per atom in our tests, it missed measured formation enthalpies by 0.06 eV per atom and volumes by 1.7% on average. Its competing phases and elements may have used one too. Put on one zero, their energies agreed within 0.13 meV per atom in nine of ten, but about one magnetic run in fifty ended in another state."}, "notes": ["A learned potential took the relaxation's first steps, and DFT finished it. No distortion of lower symmetry was looked for, except any that an order of spins or orbitals brings, so the crystal may be unstable against one.", "The values with spin–orbit coupling rest on a further run, with no atom moved. All the others leave it out.", "The hull is built from a list of measured and predicted phases of these elements, in the same method. Most of those were relaxed by a learned potential and then loosely by DFT, which in a few left the potential's cell as it was.", "A label such as Zn1 counts that element's sites, in the structure's order.", "The formation energy is relative to hcp Zn and rhombohedral Sb.", "Without spin–orbit coupling, a narrow gap in r²SCAN+rVV10 of a compound of Sb, Te, Hg or Tl can be too wide as well as too narrow."], "caution": "Some of these results are doubtful; see the notes after them.", "structure": {"cell": {"a": 10.102, "b": 8.443, "c": 8.788, "beta": 102.55}, "sites": [["Zn", "4e", 0.0888, 0.2488, 0.397], ["Zn", "4e", 0.3857, 0.5993, 0.7217], ["Sb", "4e", 0.0509, 0.7461, 0.3879], ["Sb", "4e", 0.241, 0.5065, 0.9247], ["Sb", "4e", 0.2441, 0.5024, 0.4458], ["Sb", "4e", 0.398, 0.5849, 0.2235]], "relaxed_in": "r²SCAN+rVV10", "before_relaxation": {"source": "a guess, made by putting other elements into another crystal's structure, and relaxing or resizing it with learned potentials", "space_group": "P2_1/c", "cell": {"a": 10.155, "b": 8.476, "c": 8.834, "beta": 102.59}, "sites": [["Zn", "4e", 0.0912, 0.2499, 0.3978], ["Zn", "4e", 0.3848, 0.5985, 0.7219], ["Sb", "4e", 0.05, 0.7476, 0.3876], ["Sb", "4e", 0.2417, 0.5057, 0.9253], ["Sb", "4e", 0.2437, 0.504, 0.4459], ["Sb", "4e", 0.3984, 0.585, 0.2239]]}}, "values": {"formation_energy_eV_per_atom": -0.056, "energy_above_hull_meV_per_atom": 0, "cohesive_energy_eV_per_atom": 2.48, "band_gap_eV": 0.54, "gap_is_direct": false, "least_direct_gap_eV": 0.56, "density_g_per_cm3": 5.61, "volume_Å3_per_atom": 30.48, "magnetic_order": "none", "formation_energy_with_spin_orbit_eV_per_atom": -0.055, "band_gap_with_spin_orbit_eV": 0.48, "least_direct_gap_with_spin_orbit_eV": 0.48, "dimensions_of_bonding": 3, "is_polar": false, "nearest_neighbours_Å": {"Zn–Sb": 2.59}, "neighbours": {"Zn1": "4 Sb (2 at 2.59 and 2 at 2.63 Å) [tetrahedron, angles 105 to 116°]", "Zn2": "4 Sb (1 at 2.64, 2 at 2.66 and 1 at 2.67 Å) [tetrahedron, angles 104 to 123°]", "Sb1": "2 Zn at 2.59 Å and 2 Sb at 2.81 Å", "Sb2": "2 Zn at 2.63 and 2.66 Å and 2 Sb at 2.81 and 2.84 Å", "Sb3": "2 Zn at 2.63 and 2.66 Å and 2 Sb at 2.81 and 2.84 Å", "Sb4": "2 Zn at 2.64 and 2.67 Å and 2 Sb at 2.84 Å"}, "lowest_mixture_of_other_formulas": [{"formula": "ZnSb", "space_group": "Pbca", "share_of_atoms": 0.667, "formation_energy_eV_per_atom": -0.055, "structure_is_from": "the Materials Project"}, {"formula": "Sb", "share_of_atoms": 0.333}], "energy_above_that_mixture_meV_per_atom": -19}, "notes_on_the_results": {"notes": ["With a gap as narrow as this crystal's, r²SCAN+rVV10 can put the wrong valley lowest, as it does in Ge.", "Another structure of this formula, one built by analogy with a form of ZnP₂, in space group P4_32_12, lies 10 meV per atom above the crystal.", "The relaxed crystal is itself among the listed phases, one built by analogy with a form of ZnAs₂.", "No moments survive from a start with parallel spins.", "The band gap is indirect, from a point near k = (0, 0.33, 0) to Γ. At their nearest, the two edges' k-points lie 0.25 Å⁻¹ apart. The least direct gap lies at Γ. Here k is in the reciprocal axes of the conventional cell."]}, "run_times": {"relaxation_and_ground_state": ["The learned potential PET-MAD, first guess at the structure, which DFT may not use (24 atoms): 12 s on 4 vCPUs (Intel Xeon).", "r²SCAN+rVV10 single point, 4 runs (24 atoms): from 8 s (3×3×3 k-mesh) to 14 s (18 k-points, spin-polarised) on 16 vCPUs (AMD EPYC), summing to 48 s.", "r²SCAN+rVV10 relaxation (24 atoms, 30 k-points, 5 steps): 16 s on 16 vCPUs (AMD EPYC).", "r²SCAN+rVV10 single point with band energies, 3 runs (24 atoms, 36 k-points): from 15 s (bands at 8 k-points) to 26 s (bands at 76 k-points) on 16 vCPUs (AMD EPYC), summing to 59 s.", "r²SCAN+rVV10+SOC single point with band energies (24 atoms, 3×3×3 k-mesh, bands at 12 k-points): 40 s on 16 vCPUs (AMD EPYC).", "Together these used 44 vCPU-minutes."]}}